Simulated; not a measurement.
{"formula": "V3O4F2", "space_group": "Pc", "property": "magnetocrystalline anisotropy and orbital moments", "method": {"name": "r²SCAN with spin–orbit coupling, by second variation with a local stand-in for r²SCAN's exchange–correlation kernel in the spins' response", "program": "dft", "known_error": "On insulators with first-row d³ or high-spin d⁵ ions in our tests, it missed the measured anisotropy by up to 0.35 meV per magnetic atom."}, "notes": ["The finest k-mesh has 1,536 points, with 112 empty bands and a smearing of 0.1 eV.", "An element's sites are numbered as they come in the structure.", "The remaining notes are on the crystal's structure and ground state.", "In our tests on oxides, the gap in r²SCAN with a U missed measured ones by 0.5 eV on average, and was about as often too wide as too narrow.", "r²SCAN+U can choose the wrong magnetic order, or give one to a crystal that really has none."], "caution": "Some of these results are doubtful; see the notes after them.", "values": {"anisotropy_constant_MJ_per_m3": null}, "structure": {"cell": {"a": 4.561, "b": 4.582, "c": 10.239, "beta": 116.73}, "sites": [["V", "2a", 0, 0.2237, 0], ["V", "2a", 0.2332, 0.2706, 0.3145], ["V", "2a", 0.6183, 0.2533, 0.6597], ["O", "2a", 0.2418, 0.0589, 0.4894], ["O", "2a", 0.2997, 0.448, 0.1511], ["O", "2a", 0.9097, 0.0648, 0.1555], ["O", "2a", 0.9726, 0.4316, 0.8285], ["F", "2a", 0.5792, 0.0426, 0.8296], ["F", "2a", 0.6408, 0.4563, 0.484]], "relaxed_in": "r²SCAN+U (U = 1 eV on V)", "starting_structure": "a calculated one from the Materials Project"}, "ground_state": {"method": "r²SCAN+U", "program": "dft", "energy_above_hull_meV_per_atom": 7, "magnetic_order": "ferromagnetic"}, "notes_on_the_results": {"notes": ["None of the figures below is given as a value, since r²SCAN loses the gap that the crystal has in its ground state.", "Spin–orbit coupling is added to the collinear state by second variation. In r²SCAN the spin moments within atomic spheres are V1 0.98, V2 1.34, V3 1.57, O1 −0.09, O2 −0.05, O3 −0.05, O4 −0.07 μB. This calculation leaves out the U, so its moments and gap differ from the ground state's. The net spin moment gives μ₀M = 0.61 T.", "The easiest direction comes out as [1 0 0.37]. Spins along b cost 0.0263 meV per magnetic atom more, and along [4 0 −3], the hardest, 0.0398. The barrier between the first two is K = 0.132 MJ/m³, to within about 0.005 from the k-points and their smearing.", "Orbital moments within atomic spheres, in second variation, with the spins along [1 0 0.37] and then along b, and positive where parallel to the atom's spin: V1 −0.021 and −0.025; V2 −0.035 and −0.030; V3 −0.038 and −0.027 μB.", "The remaining notes are on the crystal's structure and ground state.", "The crystal's structure is within 0.1 Å of space group P2_1/c.", "Another structure of this formula, one from the Materials Project in space group Pmn2_1, lies 5 meV per atom below the crystal.", "The gap depends on the magnetic order: on the k-points of the final runs in r²SCAN+U, an order with opposed spins at +10.7 meV per V has a gap about 0.4 eV wider than the given order's."]}, "run_times": {"this_property": ["r²SCAN single point with force-theorem magnetic anisotropy, 3 runs (18 atoms, spin-polarised): from 87 s (72 k-points) to 8.0 min (192 k-points, 1,536-point k-mesh for the non-self-consistent bands) on 16 vCPUs (Intel Xeon), summing to 12 min.", "pymatgen, Ewald sums of magnetic dipoles: 1 s on 4 vCPUs (Intel Xeon).", "Together these used 3.3 vCPU-hours."]}}